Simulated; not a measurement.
{"formula": "Na2InSnCl5", "space_group": "Cmc2_1", "property": "Bader charges", "method": {"name": "r²SCAN+rVV10, with Bader's analysis of the density", "program": "our DFT code", "known_error": "In our tests on over 100 crystals, our DFT code's and VASP's mean charges of an element differed by 0.01 e in the median, and by about 0.3 e at most, in perchlorates, where our DFT code's match a calculation with all the electrons."}, "notes": ["Sites are numbered by element in the order of the structure's list, and are given only where an element's atoms differ by 0.05 e or more.", "A Bader charge is not an oxidation state: in a salt it's usually smaller, and in an alloy it also counts how the atoms share the space.", "Our own script averages the atoms' charges, and gives any maximum of the density on a bond between two like atoms of a non-metal or metalloid to those atoms.", "The values leave out spin–orbit coupling.", "The remaining notes are on the crystal's structure and ground state.", "The gap of a halide in r²SCAN+rVV10 is typically 25 to 35% too narrow, by our tests."], "caution": "The crystal's structure or ground state is in some doubt; see the notes after the results.", "values": {"mean_charges_e": {"Na": 0.89, "In": 0.78, "Sn": 1.32, "Cl": -0.77}, "charges_of_unlike_sites_e": {"Cl1": -0.8, "Cl2": -0.73, "Cl3": -0.73, "Cl4": -0.76, "Cl5": -0.85}, "mean_basin_volumes_Å3": {"Na": 9.7, "In": 31.2, "Sn": 24.5, "Cl": 33.6}}, "structure": {"cell": {"a": 4.016, "b": 19.601, "c": 12.656}, "sites": [["Na", "4a", 0, 0.0254, 0], ["Na", "4a", 0, 0.0975, 0.3126], ["In", "4a", 0, 0.3847, 0.2116], ["Sn", "4a", 0, 0.2907, 0.5556], ["Cl", "4a", 0, 0.119, 0.5384], ["Cl", "4a", 0, 0.1608, 0.9203], ["Cl", "4a", 0, 0.2237, 0.2153], ["Cl", "4a", 0, 0.4151, 0.6272], ["Cl", "4a", 0, 0.4906, 0.8672]], "relaxed_in": "r²SCAN+rVV10", "starting_structure": "a calculated one from the Alexandria database"}, "ground_state": {"method": "r²SCAN+rVV10", "program": "our DFT code", "energy_above_hull_meV_per_atom": 104, "magnetic_order": "none"}, "notes_on_the_results": {"notes": ["The basins leave out 2% of the cell, where the density is under 0.001 electrons per bohr³.", "The remaining notes are on the crystal's structure and ground state.", "The crystal's relaxation moved far from the starting structure.", "Started from a learned potential's guess instead, DFT relaxes the crystal into another form, with space group Cmc2_1 and 26.50 Å³ per atom, which is 38 meV per atom lower, and which the energy above the hull doesn't count."]}, "run_times": {"this_property": ["Our DFT code, r²SCAN+rVV10 single point with Bader charges (18 atoms, 80 k-points): 20 s on 16 vCPUs (Intel Xeon)."]}}